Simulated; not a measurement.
{"formula": "HfN", "space_group": "P6_3/mmc", "property": "band gap", "method": {"name": "HSE06, without phonons or spin–orbit coupling", "program": "dft", "known_error": "In our tests HSE06 closed several narrow gaps, of up to 0.3 eV, and an optical one of 0.75 eV. A zero can also be false where the real crystal has a lower symmetry."}, "notes": ["The calculation keeps the crystal's symmetry, so it could miss a gap that needs orbitals or charges to order, or atoms to pair."], "caution": "The crystal's structure or ground state is in some doubt; see the notes after the results.", "values": {"band_gap_eV": 0.0}, "measured": ["Measured on HfN (Fm-3m): band gap 0 eV (a metal, no gap)."], "structure": {"cell": {"a": 3.144, "c": 5.426}, "sites": [["Hf", "2c", "1/3", "2/3", 0.25], ["N", "2a", 0, 0, 0]], "relaxed_in": "r²SCAN", "starting_structure": "a calculated one from the Alexandria database"}, "ground_state": {"method": "r²SCAN", "program": "dft", "energy_above_hull_meV_per_atom": 52, "band_gap_eV": 0.0, "band_gap_with_spin_orbit_eV": 0.0, "magnetic_order": "none"}, "notes_on_the_results": {"notes": ["The remaining notes are on the crystal's structure and ground state.", "The crystal lies 52 meV per atom above another structure of this formula, one from OQMD in space group P6_3/mmc too but with its atoms arranged differently.", "Another structure of this formula, a measured one (COD 1539063) in space group Fm-3m, lies 13 meV per atom below the crystal."]}, "run_times": {"this_property": ["HSE06 single point with band energies (4 atoms, 405 k-points, bands at 8 k-points): 15 s on 16 vCPUs (AMD EPYC)."]}}